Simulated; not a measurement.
{"formula": "Er5Ru2O12", "space_group": "C2/m", "property": "band gap", "method": {"name": "HSE06, without phonons or spin–orbit coupling", "program": "our DFT code", "known_error": "In our one test on a magnet of a 4d or 5d metal HSE06's gap was about 2 eV wider than the measured one, and in 44 magnetic insulators of 3d metals it missed by 0.7 eV on average."}, "notes": ["Whether the gap is direct is judged in the zone of the magnetic cell, which is twice as large as the crystal's primitive cell and folds its bands.", "Real 4f levels can lie within the gap, and absorb light below it.", "The remaining notes are on the crystal's structure and ground state.", "Er is calculated as trivalent, with its 4f electrons held in the core, so their moment and levels are left out. Its PAW file is pslibrary's, regenerated with an added f projector that was set by agreement with VASP.", "r²SCAN can choose the wrong magnetic order, or give one to a crystal that really has none."], "caution": "The crystal's structure or ground state is in some doubt; see the notes after the results.", "structure": {"cell": {"a": 12.166, "b": 5.734, "c": 7.241, "beta": 107.52}, "sites": [["Er", "2a", 0, 0, 0], ["Er", "4i", 0.3022, 0, 0.1394], ["Er", "4i", 0.3105, 0, 0.6725], ["Ru", "4h", 0, 0.236, 0.5], ["O", "4i", 0.0005, 0, 0.3047], ["O", "4i", 0.4995, 0, 0.3144], ["O", "8j", 0.1532, 0.2511, 0.0738], ["O", "8j", 0.1653, 0.2593, 0.5841]], "relaxed_in": "r²SCAN", "starting_structure": "a calculated one from the Alexandria database"}, "values": {"band_gap_eV": 2.32, "gap_type": "direct", "least_direct_gap_eV": 2.32}, "ground_state": {"method": "r²SCAN", "program": "our DFT code", "energy_above_hull_meV_per_atom": 0, "band_gap_eV": 1.24, "magnetic_order_without_4f_moments": "antiferromagnetic"}, "notes_on_the_results": {"notes": ["The remaining notes are on the crystal's structure and ground state.", "The ground state leaves out spin–orbit coupling, which is strong on Ru, and can change or remove the moments, and with them the order and any gap."]}, "run_times": {"this_property": ["Our DFT code, HSE06 single point with band energies (38 atoms, 18 k-points, bands at 8 k-points, spin-polarised): 19 min on 32 vCPUs (Intel Xeon)."]}}